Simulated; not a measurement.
{"formula": "Cr2FeNi9", "space_group": "P4/mmm", "property": "plasma frequency and Fermi velocity", "method": {"name": "r²SCAN", "program": "The DFT code and BoltzTraP2 26.3.1", "known_error": "In our tests on 28 metals, its plasma frequencies missed the measured ones by 13% in the median and were mostly too high, most of all in the magnets Fe and FeSn, at 1.7 and 2.6 times the measured."}, "notes": ["BoltzTraP2 interpolated the bands from 13311 irreducible k-points. The sums over the Fermi surface are at 300 K, without spin–orbit coupling. The plasma frequency is Drude's, unscreened. All electrons are taken to have one mean free path λ, which isn't calculated. Correlations that make electrons heavier are left out.", "These are the figures of the magnetic order that is given, and can change much with that order.", "The remaining notes are on the crystal's structure and ground state.", "r²SCAN puts the magnetic metals Cr, Fe and Co too low in energy beside many of their compounds, so one that has been made can seem unstable, most of all where that element is among its competing phases.", "r²SCAN can give a metal moments that are too large, or that the real one lacks, and can choose the wrong order."], "values": {"plasma_frequency_eV": 3.6, "rms_fermi_velocity_1e5_m_per_s": 2.38, "resistivity_times_mean_free_path_1e-16_ohm_m2": 10.8, "lowest_plasma_frequency_eV": 2.98, "highest_plasma_frequency_eV": 3.87, "resistivity_times_mean_free_path_along_best_axis_1e-16_ohm_m2": 9.44, "resistivity_times_mean_free_path_along_worst_axis_1e-16_ohm_m2": 15.0, "spin_polarisation_of_current_percent": 11}, "structure": {"cell": {"a": 3.528, "c": 10.594}, "sites": [["Cr", "2g", 0, 0, 0.3341], ["Fe", "1a", 0, 0, 0], ["Ni", "1c", 0.5, 0.5, 0], ["Ni", "2e", 0, 0.5, 0.5], ["Ni", "2h", 0.5, 0.5, 0.3318], ["Ni", "4i", 0, 0.5, 0.1635]], "relaxed_in": "r²SCAN", "starting_structure": "a calculated one from the Alexandria database"}, "ground_state": {"method": "r²SCAN", "program": "dft", "energy_above_hull_meV_per_atom": 21, "magnetic_order": "ferromagnetic"}, "notes_on_the_results": {"notes": ["The plasma frequency is 3.87 eV in the ab plane and 2.98 along c, with a root mean square of 3.60.", "The resistivity times λ is 9.44 × 10⁻¹⁶ Ω m² in the ab plane and 15.0 along c, with a harmonic mean of 10.8.", "The mean plasma frequency is 2.68 eV for the majority spin and 2.40 eV for the minority spin, which add in squares. In these sums the two spins have 0.61 and 0.36 states per eV and atom, with root-mean-square velocities of 2.23 and 2.60 × 10⁵ m/s. With one relaxation time, the current's spin polarisation is 11%, in favour of the majority spin."]}, "run_times": {"this_property": ["r²SCAN single point with band energies, 82 runs (12 atoms, 726 k-points, spin-polarised): from 20 s (bands at 325 k-points) to 96 s (bands at 320 k-points) on 16 vCPUs, summing to 48 min.", "BoltzTraP2, band interpolation and Boltzmann transport, 5 runs (12 atoms, 25 bands): from 5 s (72 irreducible k-points) to 50 s (2,464 irreducible k-points) on 4 vCPUs (AMD EPYC), summing to 84 s.", "BoltzTraP2, band interpolation and Boltzmann transport, 2 runs (12 atoms, 25 bands): 3.8 min (6,561 irreducible k-points) and 17 min (13,311 irreducible k-points) on 32 vCPUs (Intel Xeon).", "Together these used 24 vCPU-hours."]}}